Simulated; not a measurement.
{"formula": "Mg2GeO4", "space_group": "Fd-3m", "property": "point defect", "of": {"defect": "F on O's site"}, "method": {"name": "r²SCAN supercell at one k-point, searched from several starting structures in PBEsol, corrected for its size, and set against HSE06's band edges", "program": "VASP 6.6.1, with our DFT code for the band edges and the permittivity, and pydefect 0.10.1 for the correction", "known_error": "Twenty donors' levels were 0.15 eV from measured ones on average, but the seven deeper than 0.1 eV were 0.4 off and the worst 1.4; formation energies were 0.5 eV off for Schottky and Frenkel pairs, nearly all in halides, and a like calculation of neutral oxygen vacancies was 0.8 eV off."}, "notes": ["Charges from +1 to −1 were calculated, in a supercell of 84 atoms whose images lie 10.1 Å apart. There, at one mean-value k-point, away from Γ, VASP relaxed nine defect structures with PBEsol, and then, with r²SCAN, the best at each charge that the defect held. A relaxation stops, often at its first step in the second functional, once it is predicted to gain under 4 meV more in the first or 8 meV in the second, and that gain is counted. One that runs out of steps may have up to 50 meV left. The size correction (after Kumagai and Oba) uses a static permittivity of 8.0.", "The remaining notes are on the crystal's structure and ground state.", "The measured crystal that matches it was made under high pressure, and may be only metastable at normal pressure.", "The gap in r²SCAN is typically 20 to 30% too narrow, by our tests."], "caution": "Some of these results are doubtful; see the notes after them.", "values": {"host_band_gap_eV": 5.22, "stable_charges": [1, 0, -1], "transition_levels": [{"charges": "+1/0", "above_valence_band_eV": 4.0, "below_conduction_band_eV": 1.22}, {"charges": "0/-1", "above_valence_band_eV": 4.65, "below_conduction_band_eV": 0.58}], "formation_energy_with_fermi_level_at_valence_band_top_eV": {"+1": -2.08, "0": 1.92, "-1": 6.56}, "formation_energy_with_fermi_level_in_mid_gap_eV": 0.53, "growth_for_these_energies": {"favours_the_defect": "most", "chemical_potentials_from_elements_at_0_K_eV": {"F": -4.03, "O": -2.77}, "in_equilibrium_with": ["elemental Ge", "solid MgF₂ from the Materials Project"]}, "unpaired_electrons": {"+1": 0, "0": 1, "-1": 0}, "capture_of_a_carrier": {"charge_before": 0, "captures": "hole", "zero_phonon_line_eV": 4.0, "relaxation_energy_eV": 1.74, "mean_phonon_energy_meV": 62, "huang_rhys_factor": 27.9, "classical_barrier_to_nonradiative_capture_eV": 0.74, "emission_peak_if_radiative_eV": 2.27, "emission_width_at_300_K_eV": 0.85}}, "structure": {"origin_choice": 2, "cell": {"a": 8.248}, "sites": [["Mg", "16c", 0, 0, 0], ["Ge", "8b", 0.375, 0.375, 0.375], ["O", "32e", 0.2502, 0.2502, 0.2502]], "relaxed_in": "r²SCAN", "starting_structure": "a measured one from the Crystallography Open Database"}, "ground_state": {"method": "r²SCAN", "program": "our DFT code", "energy_above_hull_meV_per_atom": 0, "magnetic_order": "none"}, "notes_on_the_results": {"notes": ["Aligned by the mean electrostatic potential, HSE06's valence-band top lies 0.84 eV below r²SCAN's, and its conduction-band bottom 0.25 eV above r²SCAN's, whose gap is 4.13 eV with the supercell's settings. Unless it is said below, a deep level stays put while those edges move, so its depth changes by that edge's shift.", "At a charge of +1, it has 1 Ge at 1.97 Å and 3 Mg at 2.19 Å, where O had 1 Ge at 1.78 Å and 3 Mg at 2.06 Å. At a charge of 0, with one unpaired electron and 45% of the atoms' spin on one Ge, it has 3 Mg at 1.93 Å, where O had 1 Ge at 1.78 Å and 3 Mg at 2.06 Å, and lies 0.5 Å off the site. At a charge of −1, it has 3 Mg at 1.87 Å, where O had 1 Ge at 1.78 Å and 3 Mg at 2.06 Å, and lies 0.7 Å off the site.", "At a charge of 0 the defect can capture a hole from the valence-band top, which frees 4.00 eV. The atoms then move, by 2.7 amu^½ Å in mass-weighted distance, and give 1.74 eV to phonons, so the emission peaks at 2.27 eV. Of that relaxation, 0.34 eV is the correction for the cell's size, mostly for the ions' polarisation beyond it. The motion and its forces are only those within the cell. By the forces that set off that motion, the phonons' mean energy is 62 meV, and so the Huang–Rhys factor is 28. That makes the band 0.77 eV wide at half its height in the cold, and 0.85 eV at 300 K. The two states' parabolas cross 0.74 eV up, which is the classical barrier to capture without light. Any error in HSE06's gap passes into these energies. Stiff modes rule the phonons' mean energy, so the Huang–Rhys factor is a lower bound. The hole is taken from its band's edge, though by this method it first traps itself in this crystal, by 0.64 eV, which would lower the zero-phonon line by as much. In our tests in GaN, this method's emission peaks were 0.15 to 0.9 eV too low.", "F₂ and O₂ are taken as no richer than at 1000 K and 1 bar, and all else is at 0 K. With the Fermi level less than 2.08 eV above the valence-band top its energy is below zero, so it would form until it had pushed the Fermi level back.", "Only the nearest neighbours are listed, so longer bonds may be left out. HSE06 often makes so wide a gap too narrow, by a few tenths of an eV or, in the widest, by over 2 eV, so levels may lie further from one edge or both than is given, and one just inside the true gap may be missed. The edges' error also passes into the formation energies of charged states, and of those with a shallow or localised carrier.", "The remaining notes are on the crystal's structure and ground state.", "Learned potentials relaxed some other structures of this formula and put them higher, and DFT didn't calculate them, so one may still be lower."]}, "run_times": {"this_property": ["Our DFT code, r²SCAN single point (14 atoms, 4×4×4 k-mesh): 2 s on 4 vCPUs (AMD EPYC).", "Our DFT code, HSE06 single point (14 atoms, 4×4×4 k-mesh): 8 s on 16 vCPUs (AMD EPYC).", "Our DFT code, r²SCAN single point with band energies (14 atoms, 5×5×5 k-mesh, bands at 4 k-points): 2 s on 4 vCPUs (AMD EPYC).", "Our DFT code, r²SCAN DFPT Γ-point phonons, permittivity and Born charges with their ground state (14 atoms, 4×4×4 k-mesh, 4×4×4 k-mesh for the field's response in a reduced basis): 1.7 min on 16 vCPUs (Intel Xeon).", "pydefect, finite-size charge corrections, 10 runs: 2 s each on 4 vCPUs (Intel Xeon), summing to 20 s.", "Its runs, timed or not, include those on the perfect crystal, and any on an element, but not those behind its hull of competing phases."]}}